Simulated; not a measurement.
{"formula": "NbMnP2", "space_group": "Pnma", "property": "electric field gradients and quadrupole couplings", "method": {"name": "r²SCAN", "program": "dft", "known_error": "In our tests on 74 crystals, none a known magnet or with a U, 83 quadrupole couplings lay typically 10% from the measured ones, but small ones can be far off, and in four salts with nearly degenerate d orbitals Fe's Mössbauer splittings were mostly 1.6 to 3 times too large."}, "notes": ["The gradients are for atoms at rest. Vzz is the tensor's principal value of largest size. A coupling is the size of eQVzz/h, for the isotope's tabulated quadrupole moment Q (Stone, IAEA, INDC(NDS)-0833, 2021). A site's number counts its element's sites in the structure's order.", "The gradients are those of the magnetic state, whose order, uneven filling of the orbitals or slight distortion can give a site a gradient or an asymmetry that the structure's symmetry forbids. Where it makes a site's atoms differ, the largest is given. An NQR line leaves out the hyperfine field of that order, which would split it.", "The remaining notes are on the crystal's structure and ground state.", "r²SCAN can give a metal moments that are too large, or that the real one lacks, and can choose the wrong order."], "caution": "Some of these results are doubtful; see the notes after them.", "values": {"sites": {"Nb": {"Vzz_1e21_V_per_m2": -2.78, "asymmetry": 1.0, "isotope": "93Nb", "quadrupole_coupling_size_MHz": 21.5, "highest_NQR_line_MHz": 3.28}, "Mn": {"Vzz_1e21_V_per_m2": -1.6, "asymmetry": 0.28, "isotope": "55Mn", "quadrupole_coupling_size_MHz": 12.8, "highest_NQR_line_MHz": 3.78}, "P1": {"Vzz_1e21_V_per_m2": -1.41, "asymmetry": 0.98}, "P2": {"Vzz_1e21_V_per_m2": 3.95, "asymmetry": 0.54}}}, "structure": {"cell": {"a": 5.645, "b": 3.37, "c": 12.329}, "sites": [["Nb", "4c", -0.0013, 0.25, 0.1685], ["Mn", "4c", 0.009, 0.25, 0.4102], ["P", "4c", 0.1632, 0.25, 0.6965], ["P", "4c", 0.2045, 0.25, 0.961]], "relaxed_in": "r²SCAN", "starting_structure": "a calculated one from the Alexandria database"}, "ground_state": {"method": "r²SCAN", "program": "dft", "energy_above_hull_meV_per_atom": 42, "magnetic_order": "antiferromagnetic"}, "notes_on_the_results": {"notes": ["By Löwdin's projections, Nb's d orbitals hold 4.42 electrons, and dxy + dx²−y² − (dxz + dyz)/2 − dz² is −0.14, with z along the axis of Vzz. These counts move charge from anions to cations, so they compare only between sites with like neighbours, and to about 0.03 electron. A positive imbalance makes Vzz more positive, but uneven p orbitals, which aren't counted, often outweigh it.", "At Mn, P1 and P2, a coarser mesh of k-points may change the gradient by up to a quarter, or by 0.04 × 10²¹ V/m² where it is small.", "Where the asymmetry is near 1, Vzz's sign and axis say little.", "The remaining notes are on the crystal's structure and ground state.", "Against the structure on which the magnetic orders were first compared, the lowest one's relaxation strains the crystal by up to 1.4% and shifts atoms by up to 0.09 Å."]}, "run_times": {"this_property": ["r²SCAN single point with electric field gradients, 2 runs (16 atoms, spin-polarised): 74 s (396 k-points) and 2.0 min (810 k-points) on 16 vCPUs (Intel Xeon).", "r²SCAN single point (16 atoms, 384 k-points, spin-polarised): 1.8 min on 16 vCPUs (Intel Xeon).", "Together these used 81 vCPU-minutes."]}}